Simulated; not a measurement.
{"formula": "La4Bi2SbAs", "space_group": "P2/m", "property": "orbital make-up of the electronic states", "method": {"name": "r²SCAN+rVV10, with Löwdin's projections of the states", "program": "our DFT code", "known_error": "In our tests on 61 crystals, our DFT code and VASP agreed within 0.05 eV on a centre and 1 point on a share nine times in ten, but another choice of orbitals often changes a share by 10 to 60% of itself, and typically moves a centre by 0.1 eV, or by 0.3 for an early metal's d and 0.7 for a metal's p."}, "notes": ["Our DFT code projects the states on free atoms' orbitals, made orthogonal by Löwdin's method, and our own script averages over energy, so counts and shares are approximate.", "A shell's centre is the mean energy of the middle 80% of its filled states, over all its element's atoms, and its marks are the means around their 10% and 90% points. Its count includes its share of the bonds, so a formally empty shell has one too.", "Energies are from the Fermi level, and states are counted down to −12 eV, or −17 for La 5d, Bi 6s, Bi 6p, Sb 5s, Sb 5p, As 4s and As 4p. A shell may have gaps between its marks, so its centre is a mean and needn't be a level. Weight in a distant band can pull a mark far out, and the centre too.", "Densities of states are of both spins, and are converged to about 5%, except beside narrow peaks and in dips. Those at the Fermi level are averaged over about 0.1 eV, so beside a steep edge they take in its tail.", "The rest of the states lies in shells that aren't named, such as most elements' outer s, or in no orbital, as between the atoms. Most metals' empty p shells aren't projected on, so their neighbours' counts and shares take in part of that weight.", "The d shell of La is wide enough to take in part of the neighbours' states, so its weight in the filled states and at the Fermi level can be too high.", "The f shell of La is empty in the free atom, so its count is mixed in from other states, and its weight in the filled states and at the Fermi level depends much on the projection.", "These states are calculated without spin–orbit coupling, which would split Bi 6p and Sb 5p."], "values": {"filled_shells": {"La 5d": {"electrons_per_atom": 1.9, "centre_eV": null, "lower_mark_eV": null, "upper_mark_eV": -0.9}, "La 4f": {"electrons_per_atom": 0.2, "centre_eV": -1.19, "lower_mark_eV": -3.7, "upper_mark_eV": -0.4}, "Bi 6s": {"electrons_per_atom": 1.6, "centre_eV": -10.1, "lower_mark_eV": -10.3, "upper_mark_eV": -9.7}, "Bi 6p": {"electrons_per_atom": 3.7, "centre_eV": -1.51, "lower_mark_eV": -2.7, "upper_mark_eV": -0.7}, "Sb 5s": {"electrons_per_atom": 1.5, "centre_eV": -8.61, "lower_mark_eV": -8.7, "upper_mark_eV": -8.4}, "Sb 5p": {"electrons_per_atom": 3.7, "centre_eV": -1.81, "lower_mark_eV": -2.8, "upper_mark_eV": -0.9}, "As 4s": {"electrons_per_atom": 1.6, "centre_eV": -9.85, "lower_mark_eV": -10.1, "upper_mark_eV": -9.7}, "As 4p": {"electrons_per_atom": 3.9, "centre_eV": -1.91, "lower_mark_eV": -2.8, "upper_mark_eV": -1.1}}, "states_at_the_fermi_level_per_eV_per_atom": 0.071, "mean_states_per_eV_per_atom_in_ranges_from_the_fermi_level": {"−1.5 to 0 eV": 0.74, "−0.3 to 0 eV": 0.088, "0 to 0.3 eV": 0.08, "0 to 1.5 eV": 0.35}, "shares_at_the_fermi_level_percent": {"La 5d": 45, "Bi 6p": 26, "La 4f": 12, "Sb 5p": 9, "As 4p": 7, "the rest": 2}, "states_at_the_fermi_level_per_eV_per_atom_of_its_element": {"La 5d": 0.064, "La 4f": 0.017, "Bi 6s": 0.0, "Bi 6p": 0.073, "Sb 5s": 0.0, "Sb 5p": 0.05, "As 4s": 0.0, "As 4p": 0.039}}, "structure": {"cell": {"a": 7.947, "b": 4.581, "c": 7.96, "beta": 109.38}, "sites": [["La", "2m", 0.2539, 0, 0.7407], ["La", "2n", 0.2614, 0.5, 0.264], ["Bi", "1a", 0, 0, 0], ["Bi", "1e", 0.5, 0.5, 0], ["Sb", "1f", 0, 0.5, 0.5], ["As", "1g", 0.5, 0, 0.5]], "relaxed_in": "r²SCAN+rVV10", "starting_structure": "a calculated one from the Alexandria database"}, "ground_state": {"method": "r²SCAN+rVV10", "program": "our DFT code", "energy_above_hull_meV_per_atom": 23, "magnetic_order": "none"}, "notes_on_the_results": {"notes": ["Part of La 5d lies far down, among the s bands, which pull its lower mark down to −7.2 eV, and can pull its centre too, which comes out at −1.99 eV, so neither is given as a value.", "Within 1.5 eV of the Fermi level the density of states, per eV and atom and averaged over about 0.1 eV, is highest (1.65) at the lower end of that range. Within 1.5 eV of the Fermi level it is lowest (0.056) at +0.05 eV.", "The remaining notes are on the crystal's structure and ground state.", "Spin–orbit coupling takes the ground state's density of states at the Fermi level from 0.07 to 0.12 per eV per atom."]}, "run_times": {"this_property": ["Our DFT code, r²SCAN+rVV10 single point with density of states (8 atoms, 200 k-points, 1,134-point k-mesh for the density of states): 42 s on 16 vCPUs (AMD EPYC)."]}}